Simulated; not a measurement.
{"formula": "Ca5(PO4)3F", "space_group": "P6_3/m", "property": "Seebeck coefficient against doping and temperature", "of": {"carriers": "electrons"}, "method": {"name": "Boltzmann equation at a constant relaxation time, on HSE06's bands with spin–orbit coupling, as our own script fitted them to its levels and r²SCAN's", "program": "The DFT code and BoltzTraP2 26.3.1", "known_error": "In our only tests with gaps over 1 eV in r²SCAN, on three oxides and TiCoSb, whose gaps reach 2.2 eV, it fell short of all 14 measured coefficients, typically by a third. Our checks add no k-points between the lines that a note describes, so a value can occasionally be off by several times what they show, above all where many bands cross near an edge, as in a supercell."}, "notes": ["Each mass is that of one parabolic band with as many electrons and the same conductivity or Seebeck coefficient.", "The values without an axis are for grains of all orientations side by side.", "While one sign of carrier conducts, the coefficient depends on how the relaxation time changes with energy, and not on its length. The second set of values has scattering in proportion to the density of states, which in doped crystals missed measurements by more, nearly always falling short, and sometimes had the wrong sign.", "The highest power factor is sought among the dopings of 10¹⁷ to 10²¹ per cm³ that give the coefficient the carriers' own sign, and leave the Fermi level within 0.5 eV of the gap.", "Doping only moves the Fermi level in the static crystal's bands, which is crude at 10²¹ per cm³. Phonon drag and polarons are left out, and whether the crystal can be so doped or so heated isn't calculated.", "The remaining notes are on the crystal's structure and ground state.", "The gap in r²SCAN is typically 20 to 30% too narrow, by our tests."], "caution": "Some of these results are doubtful; see the notes after them.", "values": {"net_doping_per_cm3": [1e+18, 1e+19, 1e+20, 1e+21], "seebeck_coefficient_microvolt_per_K": {"300 K": [-407, -216, -70, null], "600 K": [-498, -302, -127, null], "900 K": [-551, -354, -169, null]}, "seebeck_coefficient_with_scattering_by_density_of_states_microvolt_per_K": {"300 K": [-363, -175, -45, null], "600 K": [-450, -255, -88, null], "900 K": [-500, -304, -123, null]}, "seebeck_coefficient_by_axis_microvolt_per_K": {"a": {"300 K": [-407, -216, -69, null], "600 K": [-496, -301, -126, null], "900 K": [-549, -352, -168, null]}, "c": {"300 K": [-407, -217, -72, null], "600 K": [-500, -304, -129, null], "900 K": [-554, -357, -172, null]}}, "conductivity_over_relaxation_time_1e18_per_ohm_m_s": {"300 K": [0.054, 0.54, 5.1, null], "600 K": [0.052, 0.52, 5.0, null], "900 K": [0.05, 0.5, 4.9, null]}, "conductivity_over_relaxation_time_by_axis_1e18_per_ohm_m_s": {"a": {"300 K": [0.054, 0.54, 5.1, null], "600 K": [0.052, 0.52, 4.9, null], "900 K": [0.05, 0.5, 4.8, null]}, "c": {"300 K": [0.054, 0.54, 5.3, null], "600 K": [0.053, 0.53, 5.2, null], "900 K": [0.052, 0.51, 5.0, null]}}, "fermi_level_above_the_conduction_band_bottom_eV": {"300 K": [-0.06, 0.01, 0.14, null], "600 K": [-0.17, -0.04, 0.13, null], "900 K": [-0.3, -0.12, 0.1, null]}, "conductivity_mass_in_electron_masses": {"300 K": [0.52, 0.53, 0.55, null], "600 K": [0.54, 0.54, 0.56, null], "900 K": [0.56, 0.56, 0.58, null]}, "seebeck_mass_in_electron_masses": {"300 K": [0.51, 0.51, 0.52, null], "600 K": [0.52, 0.52, 0.52, null], "900 K": [0.52, 0.52, 0.52, null]}, "highest_power_factor_over_relaxation_time_1e10_W_per_m_K2_s": {"300 K": 3.0, "600 K": 8.1, "900 K": 14}, "doping_at_that_power_factor_per_cm3": {"300 K": 3e+19, "600 K": 9e+19, "900 K": 2e+20}, "seebeck_coefficient_at_that_power_factor_microvolt_per_K": {"300 K": -130, "600 K": -137, "900 K": -140}, "gap_of_these_bands_eV": 7.48}, "structure": {"cell": {"a": 9.365, "c": 6.869}, "sites": [["Ca", "4f", "1/3", "2/3", 0.0009], ["Ca", "6h", 0.0053, 0.2478, 0.25], ["P", "6h", 0.3986, 0.3686, 0.25], ["O", "6h", 0.1576, 0.6727, 0.25], ["O", "6h", 0.5333, 0.1225, 0.25], ["O", "12i", 0.0856, 0.3415, 0.5696], ["F", "2a", 0, 0, 0.25]], "relaxed_in": "r²SCAN", "starting_structure": "a measured one from the Crystallography Open Database"}, "ground_state": {"method": "r²SCAN", "program": "dft", "energy_above_hull_meV_per_atom": 0, "magnetic_order": "none"}, "notes_on_the_results": {"notes": ["The bands are r²SCAN's, corrected by a fit to HSE06's own levels at 31 k-points. Near the edges the fit misses a point that is left out of it by about 1 meV, on average.", "The bands have a gap of 7.48 eV, against a gap of 6.41 eV in r²SCAN with spin–orbit coupling.", "Within 0.3 eV of their bottom, the conduction bands have minima at Γ (one valley).", "The sums count the calculated bands' states within 1.2 eV of the band edges, with BoltzTraP2's limit on the Fermi function's argument (fd._FD_XMAX) set to 60. For the second set, our script finds the mean squared velocity at each energy in bins of 0.005 meV, on up to eight randomly shifted k-meshes.", "BoltzTraP2 interpolated the bands from 129 k-points that symmetry leaves distinct, and misses further points near the edges by about 1 meV. The crystal's lattice planes lie up to 8.1 Å apart, so each k-point near a band edge was put on a line of 16 across the zone, at right angles to those planes. As a check, the sums were repeated with lines of half as many, with other random shifts. That changes the given tables of Seebeck coefficients and conductivities by 3% or less, with a coefficient's size taken as at least 86 μV/K and at most 500.", "A null Seebeck coefficient at one doping is where the Fermi level would lie over 0.5 eV beyond the gap, which wasn't calculated."]}, "run_times": {"this_property": ["r²SCAN+SOC single point with band energies, 4 runs (42 atoms, 36 k-points): from 31 s (bands at 4 k-points) to 2.1 min (bands at 43 k-points) on 16 vCPUs (Intel Xeon), summing to 5.1 min.", "Gaussian-process model of a hybrid's correction to the bands, 3 runs: 1 s each on 4 vCPUs (AMD EPYC), summing to 3 s.", "HSE06+SOC single point with band energies, 5 runs (42 atoms, 12 k-points, light settings): from 7.8 min (bands at 4 k-points) to 12 min (bands at 6 k-points) on 8 vCPUs (Intel Xeon), summing to 51 min.", "r²SCAN+SOC single point with band energies, 2 runs (42 atoms, 36 k-points, bands at 52 k-points): 3.0 to 7.8 min each on 16 vCPUs (Intel Xeon).", "BoltzTraP2, band interpolation and Boltzmann transport, 2 runs (42 atoms, 21 bands): 25 s (129 irreducible k-points) and 26 s (57 irreducible k-points) on 4 vCPUs (AMD EPYC).", "BoltzTraP2, band interpolation and search for valleys (42 atoms, 21 bands, 31 irreducible k-points): 2 s on 4 vCPUs (AMD EPYC).", "Together these used 11 vCPU-hours."]}}